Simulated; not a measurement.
{"formula": "Sc8Fe2In", "space_group": "Imm2", "property": "orbital make-up of the electronic states", "method": {"name": "r²SCAN, with Löwdin's projections of the states", "program": "our DFT code", "known_error": "In our tests on 61 crystals, our DFT code and VASP agreed within 0.05 eV on a centre and 1 point on a share nine times in ten, but another choice of orbitals often changes a share by 10 to 60% of itself, and typically moves a centre by 0.1 eV, or by 0.3 for an early metal's d and 0.7 for a metal's p."}, "notes": ["Our DFT code projects the states on free atoms' orbitals, made orthogonal by Löwdin's method, and our own script averages over energy, so counts and shares are approximate.", "A shell's centre is the mean energy of the middle 80% of its filled states, over all its element's atoms, and its marks are the means around their 10% and 90% points. Its count includes its share of the bonds, so a formally empty shell has one too.", "Energies are from the Fermi level, and states are counted down to −12 eV, or −17 for Sc 3d, In 5s and In 5p. A shell may have gaps between its marks, so its centre is a mean and needn't be a level. Weight in a distant band can pull a mark far out, and the centre too.", "Densities of states are of both spins, and are converged to about 5%, except beside narrow peaks and in dips. Those at the Fermi level are averaged over about 0.1 eV, so beside a steep edge they take in its tail.", "The rest of the states lies in shells that aren't named, such as most elements' outer s, or in no orbital, as between the atoms. Most metals' empty p shells aren't projected on, so their neighbours' counts and shares take in part of that weight.", "The d shell of Sc is wide enough to take in part of the neighbours' states, so its weight in the filled states and at the Fermi level can be too high.", "These states are calculated without spin–orbit coupling, which would split In 5p.", "The remaining notes are on the crystal's structure and ground state.", "r²SCAN puts the magnetic metals Cr, Fe and Co too low in energy beside many of their compounds, so one that has been made can seem unstable, most of all where that element is among its competing phases.", "r²SCAN can give a metal moments that are too large, or that the real one lacks, and can choose the wrong order."], "caution": "The crystal's structure or ground state is in some doubt; see the notes after the results.", "values": {"filled_shells": {"Sc 3d": {"electrons_per_atom": 1.9, "centre_eV": -1.16, "lower_mark_eV": -2.8, "upper_mark_eV": -0.2}, "Fe 3d": {"electrons_per_atom": 6.9, "centre_eV": -1.79, "lower_mark_eV": -2.6, "upper_mark_eV": -0.4}, "In 5s": {"electrons_per_atom": 1.3, "centre_eV": -6.17, "lower_mark_eV": -6.8, "upper_mark_eV": -3.5}, "In 5p": {"electrons_per_atom": 3.0, "centre_eV": -2.05, "lower_mark_eV": -3.7, "upper_mark_eV": -0.7}}, "states_at_the_fermi_level_per_eV_per_atom": 0.79, "mean_states_per_eV_per_atom_in_ranges_from_the_fermi_level": {"−1.5 to 0 eV": 1.16, "−0.3 to 0 eV": 1.03, "0 to 0.3 eV": 0.5, "0 to 1.5 eV": 1.18}, "shares_at_the_fermi_level_percent": {"Sc 3d": 58, "Fe 3d": 20, "In 5p": 2, "the rest": 19}, "states_at_the_fermi_level_per_eV_per_atom_of_its_element": {"Sc 3d": 0.63, "Fe 3d": 0.89, "In 5s": 0.01, "In 5p": 0.21}}, "structure": {"cell": {"a": 4.903, "b": 14.682, "c": 6.481}, "sites": [["Sc", "2a", 0, 0, 0], ["Sc", "2b", 0, 0.5, 0.2392], ["Sc", "4d", 0, 0.1716, 0.6587], ["Sc", "4d", 0, 0.208, 0.1208], ["Sc", "4d", 0, 0.3863, 0.8001], ["Fe", "4d", 0, 0.3348, 0.4236], ["In", "2a", 0, 0, 0.4418]], "relaxed_in": "r²SCAN", "starting_structure": "a calculated one from the Alexandria database"}, "ground_state": {"method": "r²SCAN", "program": "our DFT code", "energy_above_hull_meV_per_atom": 109, "magnetic_order": "antiferromagnetic"}, "notes_on_the_results": {"notes": ["Within 1.5 eV of the Fermi level the density of states, per eV and atom and averaged over about 0.1 eV, is highest (1.67) at +0.85 eV. Within 1.5 eV of the Fermi level it is lowest (0.43) at +0.15 eV.", "The remaining notes are on the crystal's structure and ground state.", "In its magnetic order, a distortion shifts atoms by up to 0.08 Å, which is averaged out in the structure that is given."]}, "run_times": {"this_property": ["Our DFT code, r²SCAN single point with density of states (22 atoms, 5×5×5 k-mesh, 900-point k-mesh for the density of states, spin-polarised): 6.1 min on 16 vCPUs (AMD EPYC)."]}}